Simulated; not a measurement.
{"formula": "Ca2Mo3O8", "space_group": "P-1", "property": "magnetic ordering temperature, exchange couplings and magnons", "method": {"name": "r²SCAN+U (U = 2.7 eV on Mo) fit to collinear orders' energies, with a classical Monte Carlo", "program": "The DFT code and UppASD 6.0.2", "known_error": "On oxides and fluorides with a U it was mostly too low, and came within a quarter of the measured ordering temperature for 7 of 9 in our first test but only 1 of 11 in a second, where it gave 0.1 to 2 times the measured one, and it was far too high for a ferromagnetic iodide."}, "notes": ["These values belong to the calculated collinear order, which may well not be the real one, and another order would have others.", "The couplings are from the energies of collinear orders, with the relaxed crystal held. 28 runs were made, in cells of up to 26 atoms. The k-meshes have 30 to 64 points.", "The Curie–Weiss temperature is much rougher than an ordering temperature, and can have the wrong sign where couplings compete.", "A coupling's neighbours are the number of such pairs that an atom of its first site has, on average.", "With the same couplings, quantum spins S would have mean-field and Curie–Weiss temperatures (S + 1)/S times as large as these classical ones.", "With a U the couplings and magnons may still be too strong. Classical spins order too low, which can hide that in the temperature.", "An element's sites are numbered as they come in the structure.", "The remaining notes are on the crystal's structure and ground state.", "The gap in r²SCAN+U may be too narrow, but a U on Mo or W can also open a gap in a crystal that is really a metal.", "r²SCAN+U can choose the wrong magnetic order, or give one to a crystal that really has none.", "With a U, an order of the d orbitals can distort a crystal far more than it really does."], "caution": "Some of these results are doubtful; see the notes after them.", "values": {"curie_temperature_K": 35, "mean_field_temperature_K": 247, "curie_weiss_temperature_K": -111, "model_keeps_the_order": true, "magnon_bandwidth_meV": 93, "mean_spins_with_what_they_induce_μB": {"Mo1": 2.0, "Mo2": 2.0}, "chief_couplings": [{"pair": "Mo1–Mo2", "distance_Å": 3.04, "neighbours": 2, "spins": "opposed", "J_meV": -35.3}, {"pair": "Mo1–Mo2", "distance_Å": 3.14, "neighbours": 2, "spins": "opposed", "J_meV": -1.2}, {"pair": "Mo1–Mo2", "distance_Å": 5.39, "neighbours": 2, "spins": "opposed", "J_meV": 0.5}, {"pair": "Mo1–Mo2", "distance_Å": 5.42, "neighbours": 2, "spins": "opposed", "J_meV": 1.3}, {"pair": "Mo2–Mo2", "distance_Å": 3.08, "neighbours": 1, "spins": "parallel", "J_meV": 22.1}, {"pair": "Mo2–Mo2", "distance_Å": 3.31, "neighbours": 1, "spins": "parallel", "J_meV": 9.7}, {"pair": "Mo2–Mo2", "distance_Å": 5.21, "neighbours": 2, "spins": "parallel", "J_meV": -1.1}, {"pair": "Mo2–Mo2", "distance_Å": 5.98, "neighbours": 1, "spins": "parallel", "J_meV": -2.8}, {"pair": "Mo1–Mo1", "distance_Å": 5.21, "neighbours": 2, "spins": "parallel", "J_meV": -0.35}]}, "structure": {"cell": {"a": 5.213, "b": 6.393, "c": 6.441, "alpha": 119.61, "beta": 107.75, "gamma": 90.31}, "sites": [["Ca", "2i", 0.1584, 0.7231, 0.4442], ["Mo", "1a", 0, 0, 0], ["Mo", "2i", 0.4926, 0.2627, 0.0075], ["O", "2i", 0.0988, 0.1048, 0.7779], ["O", "2i", 0.0991, 0.6765, 0.7897], ["O", "2i", 0.424, 0.0933, 0.2051], ["O", "2i", 0.438, 0.5913, 0.202]], "relaxed_in": "r²SCAN+U (U = 2.7 eV on Mo)", "starting_structure": "a calculated one from the Alexandria database"}, "ground_state": {"method": "r²SCAN+U", "program": "dft", "energy_above_hull_meV_per_atom": 46, "magnetic_order": "ferrimagnetic"}, "notes_on_the_results": {"notes": ["They are fitted to E = −Σ J e·e over pairs of unit vectors, so a positive J favours parallel spins. There are 16 couplings, out to 6.2 Å, which take in those of longer bonds. Of the couplings, 7 are too small to tell from none, and taken as none. The fit has no separate term for one bond within that reach, at 6.13 Å, so its coupling is either missing or taken in by others. The fit misses the energies by 0.15 meV per spin, where those energies span 66 meV per spin.", "All of one atom's couplings add up to: Mo1 +68.7, Mo2 +61.5 meV. In such a sum each counts as positive where it favours this order. In the model, parallel spins lie 46 meV per spin above this order, with the structure held.", "In the model this order is stable against every small turn, so no spiral, canting or other order lies lower.", "In one direction its order has next to no stiffness, since its layers or chains are hardly coupled or since couplings cancel, and a lone layer or chain of such spins never quite orders. So the Monte Carlo's figure is only an estimate: the temperature at which the order spreads across the finite sample that was simulated, or across one of its layers. Whether and where the real crystal orders would depend on its anisotropy and on quantum fluctuations, which are left out. In a ferrimagnet the Curie–Weiss temperature describes only the susceptibility far above the transition, and says little about the transition itself.", "The magnons are from linear spin-wave theory without anisotropy, and some spins twist almost freely, at least in one direction, so no stiffness is given for the long waves.", "The remaining notes are on the crystal's structure and ground state.", "The crystal's relaxation began in space group C2/m with 13 atoms in the primitive cell, and didn't keep that symmetry.", "Learned potentials relaxed some other structures of this formula and put them higher, and DFT didn't calculate them, so one may still be lower.", "Against the structure on which the magnetic orders were first compared, the lowest one's relaxation strains the crystal by up to 1.7%.", "A U works against bonds between atoms of Mo or W, and favours moments in their place. In this crystal, atoms of Mo or W have moments, and their polyhedra share edges or faces. Not all such neighbours really bond. But if these do, their moments, their couplings and the gap may be false, and a form with shorter bonds may be more stable. An oxide may also seem much more stable than it is: of 36 with such moments, the U lowered the energy above the hull in 28, and by over 100 meV per atom in 11."]}, "run_times": {"this_property": ["r²SCAN+U single point, 3 runs (13 atoms, 64 k-points, spin-polarised): 23 to 37 s each on 4 vCPUs (AMD EPYC), summing to 89 s.", "r²SCAN+U single point, 25 runs (26 atoms, spin-polarised): from 8 s (30 k-points) to 20 s (32 k-points) on 16 vCPUs, summing to 5.5 min.", "UppASD, classical Heisenberg Monte Carlo temperature scan with the model's ground state and spin waves (3 spins and 14 couplings per cell, supercells of some thousands of spins): 34 s on 16 vCPUs (Intel Xeon).", "Together these used 1.7 vCPU-hours."]}}